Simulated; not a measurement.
{"formula": "InGaN2", "space_group": "I-42d", "property": "point defect", "of": {"defect": "Si on Ga's site"}, "method": {"name": "r²SCAN supercell at one k-point, searched from several starting structures in PBEsol, corrected for its size, and set against HSE06's band edges", "program": "VASP 6.6.1, with our DFT code for the band edges and the permittivity, and pydefect 0.10.1 for the correction", "known_error": "Twenty donors' levels were 0.15 eV from measured ones on average, but the seven deeper than 0.1 eV were 0.4 off and the worst 1.4; formation energies were 0.5 eV off for Schottky and Frenkel pairs, nearly all in halides, and a like calculation of neutral oxygen vacancies was 0.8 eV off."}, "notes": ["Charges from +1 to −1 were calculated, in a supercell of 64 atoms whose images lie 9.5 Å apart. There, at one mean-value k-point, away from Γ, VASP relaxed ten defect structures with PBEsol, and then, with r²SCAN, the best at each charge that the defect held. A relaxation stops, often at its first step in the second functional, once it is predicted to gain under 4 meV more in the first or 8 meV in the second, and that gain is counted. One that runs out of steps may have up to 50 meV left. The size correction (after Kumagai and Oba) uses a static permittivity of 12.0 to 12.3 by axis.", "Only the nearest neighbours are listed, so longer bonds may be left out."], "caution": "Some of these results are doubtful; see the notes after them.", "values": {"host_band_gap_eV": 1.5, "stable_charges": [1, 0], "transition_levels": [{"charges": "+1/0", "above_valence_band_eV": 1.49, "below_conduction_band_eV": 0.01, "kind": "shallow donor"}], "formation_energy_with_fermi_level_at_valence_band_top_eV": {"+1": -1.78, "0": -0.29}, "formation_energy_with_fermi_level_in_mid_gap_eV": -1.03, "growth_for_these_energies": {"chemical_potentials_from_elements_at_0_K_eV": {"Si": -2.73, "Ga": -1.11}, "in_equilibrium_with": ["the phases into which the crystal would decompose, in its place", "elemental In", "solid GaN from the Materials Project", "solid InN from the Materials Project", "solid Si₃N₄ from the Materials Project"]}}, "structure": {"cell": {"a": 4.771, "c": 9.364}, "sites": [["In", "4a", 0, 0, 0], ["Ga", "4b", 0, 0, 0.5], ["N", "8d", 0.2863, 0.25, 0.125]], "relaxed_in": "r²SCAN", "starting_structure": "a calculated one from the Alexandria database"}, "ground_state": {"method": "r²SCAN", "program": "our DFT code", "energy_above_hull_meV_per_atom": 33, "magnetic_order": "none"}, "notes_on_the_results": {"notes": ["Its formation energy is below zero at every Fermi level, so either the crystal takes up this defect in bulk, or a competing phase that would limit it isn't listed.", "Aligned by the mean electrostatic potential, HSE06's valence-band top lies 0.52 eV below r²SCAN's, and its conduction-band bottom 0.20 eV above r²SCAN's, whose gap is 0.78 eV with the supercell's settings. Unless it is said below, a deep level stays put while those edges move, so its depth changes by that edge's shift.", "The level (+1/0) is shallow: no deeper state of its electron was found by a search that began in PBEsol, and a hydrogen-like model with a calculated band mass of 0.11 free-electron masses binds it by roughly 0.01 eV.", "At a charge of +1, it has 4 N at 1.78 Å, where Ga had 4 N at 1.96 Å.", "By these energies the crystal can't form from N₂ at 1000 K and 1 bar (−1.03 eV for N), so, of the growths that its competing phases allow, the one that needs the least of that gas is taken, whether or not it is the best. These energies put the crystal 33 meV per atom above its competing phases of other formulas, so it is taken as level with them, which narrows the chemical potentials' range or fixes them.", "At a charge of −1 the extra electrons spread widely from each of the search's usual starting structures that settled in PBEsol, whose conduction band lies too low. So four distorted starting structures were relaxed again at a k-point where that band lies 1.04 eV higher. None gave a settled structure with those electrons localised in the gap. A DX centre isn't ruled out.", "The remaining notes are on the crystal's structure and ground state.", "At its size, the gap in r²SCAN is typically 20 to 40% too narrow, by our tests, and can be under half the real one."]}, "run_times": {"this_property": ["Our DFT code, r²SCAN single point (8 atoms, 5×5×5 k-mesh): 7 s on 4 vCPUs (AMD EPYC).", "Our DFT code, HSE06 single point (8 atoms, 147 k-points): 8.5 min on 16 vCPUs (AMD EPYC).", "Our DFT code, r²SCAN single point with band energies (8 atoms, 6×6×6 k-mesh, bands at 4 k-points): 8 s on 4 vCPUs (AMD EPYC).", "Our DFT code, r²SCAN DFPT Γ-point phonons, permittivity and Born charges with their ground state (8 atoms, 400 k-points, further k-points of its own for the field's response): 30 s on 16 vCPUs (AMD EPYC).", "pydefect, finite-size charge corrections, 9 runs: 2 to 3 s each on 4 vCPUs (AMD EPYC), summing to 19 s.", "Its runs, timed or not, include those on the perfect crystal, and any on an element, but not those behind its hull of competing phases."]}}